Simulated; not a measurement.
{"series": "O between two crystals of NiSi(010)", "what_changes": "its amount", "about": "These values are gathered from the members' own records, and the series may have further members that aren't given here. A pair of members is compared in the methods that have both. The methods disagree on it if two put it in opposite orders, each by more than any stated margin, and it's otherwise too close to tell if one is within that margin. Signs are counted likewise. A percentage is null where the mean size is within the margin. Agreement between methods doesn't show that they're right.", "quantities": [{"quantity": "the specific resistance at 300 K, in fΩ m²", "methods_and_checks": ["Landauer transmission at zero bias between perfect leads, by plane-wave DFT, with every method on one structure. The value is 1/G − (1/G₁ + 1/G₂)/2, where G₁ and G₂ are the ballistic conductances of the two leads alone. A join with foreign atoms is in the lowest form that was found with the conductors' faces free to rearrange, and not as a process would leave it. Leads of one conductor are aligned or twinned, so their clean join has no ordinary grain boundary and little or no resistance, whereas two conductors' has its own. Its values can differ twofold between nearly tied forms, or between repeats. This method missed its lab check. On sharp joins of 27 pairs of elemental metals, the main method differed from the resistances measured in cold, mostly sputtered multilayers by a factor of 1.8 on average, with 16 too high, and several off by over threefold. A magnet counted by a quarter of the sum of its two spins' resistances. Without the 4 pairs that mix most in those samples the mean factor was 1.6. Where two pairs' measurements differ by over 75%, it ordered them rightly 83% of the time. Through a layer of h-BN it was many orders of magnitude under the one measurement, whose transferred sheet may not have been in clean contact. We found no usable measurement for a conducting liner, a residue or a compound's join."], "members": [{"member": "about 3 O atoms per nm²", "note": "It has 3.5 per nm². From the bottom up, the repeat's layers of atoms around the O are 4 Ni + 4 Si / 4 Ni + 3 Si / 4 Si + 3 Ni + 2 O / 4 Ni + 4 Si / 4 Ni + 4 Si, with 1.6, 1.7, 1.7 and 1.6 Å between their mean heights. The plane there that the fewest bonds between the leads' atoms cross has 74% as many as in the lower crystal, counting a bond as fading from 2.33 to 2.6 Å. Other forms, in r²SCAN: 1.31 (0.02 J/m² higher) and 1.29 (0.04 J/m² higher).", "r²SCAN": 1.3, "PBEsol": 1.26, "LAK": 1.33}, {"member": "about 7.5 O atoms per nm²", "note": "It has 7.0 per nm². From the bottom up, the repeat's layers of atoms around the O are 4 Ni + 4 Si / 4 Ni + 4 Si / 4 O / 4 Ni + 4 Si / 4 Ni + 4 Si, with 1.6, 1.2, 1.2 and 1.6 Å between their mean heights. One plane there is crossed by no bond of under 2.6 Å between the leads' atoms. Other forms, in r²SCAN: 2.74 (0.05 J/m² higher) and 2.74 (0.05 J/m² higher).", "r²SCAN": 2.79, "PBEsol": 2.34, "LAK": 3.05}, {"member": "about 15 O atoms per nm²", "note": "It has 15.8 per nm². From the bottom up, the repeat's layers of atoms around the O are 4 Ni + 4 Si / 6 Ni + 4 Si (over 0.8 Å) / 9 O + 4 Si (over 2.3 Å) / 1 Si / 2 Si / 7 Ni + 3 Si (over 0.7 Å) / 5 Ni + 4 Si (over 0.8 Å), with 1.8, 2.7, 1.7, 0.7, 1.3 and 1.9 Å between their mean heights. One plane there is crossed by no bond of under 2.6 Å between the leads' atoms. Other forms, in r²SCAN: 38.9 (0.01 J/m² higher) and 29.4 (0.01 J/m² higher).", "r²SCAN": 46.6, "PBEsol": 37.4, "LAK": 52.2}, {"member": "about 28 O atoms per nm²", "note": "It has 28.1 per nm². From the bottom up, the repeat's layers of atoms around the O are 4 Ni + 4 Si / 5 Ni + 4 Si (over 1.0 Å) / 2 O / 1 O / 8 O + 5 Si (over 2.1 Å) / 5 O + 1 Si (over 1.1 Å) / 7 Ni + 5 Si (over 1.6 Å) / 7 Ni + 4 Si (over 1.7 Å), with 1.7, 1.7, 0.7, 1.6, 2.1, 2.3 and 2.2 Å between their mean heights. One plane there is crossed by no bond of under 2.6 Å between the leads' atoms. In r²SCAN, PBEsol and LAK: under 1% of the channels pass, so this is tunnelling, for which the method gives only trends and orders of magnitude. Other forms, in r²SCAN: 1.41e+03 (0.01 J/m² higher) and 2.97e+03 (0.05 J/m² higher).", "r²SCAN": 985.0, "PBEsol": 688.0, "LAK": 881.0}], "agreement": {"margin": 0.02, "all methods": {"on_each_member's_sign": {"agree": 4, "disagree": 0}, "on_each_pair's_order": {"agree": 6, "disagree": 0}}, "PBEsol against r²SCAN": {"on_each_member's_sign": {"agree": 4, "disagree": 0}, "on_each_pair's_order": {"agree": 6, "disagree": 0}, "mean_difference": -76.7, "mean_absolute_difference_as_percent_of_the_mean_size": 29.6, "mean_absolute_difference_in_changes_between_members_as_percent_of_their_mean_size": 30.0}, "LAK against r²SCAN": {"on_each_member's_sign": {"agree": 4, "disagree": 0}, "on_each_pair's_order": {"agree": 6, "disagree": 0}, "mean_difference": -24.5, "mean_absolute_difference_as_percent_of_the_mean_size": 10.6, "mean_absolute_difference_in_changes_between_members_as_percent_of_their_mean_size": 11.0}}}, {"quantity": "the least work of separation that was found, with the foreign atoms free to take either face, in J/m²", "methods_and_checks": ["Plane-wave DFT, at 0 K, with the other methods as single points. A join with foreign atoms is in the lowest form that was found with the conductors' faces free to rearrange, and not as a process would leave it. Leads of one conductor are aligned or twinned, so their clean join has no ordinary grain boundary and little or no resistance, whereas two conductors' has its own. Its values can differ twofold between nearly tied forms, or between repeats. The work of separation is the least that was found for a cut at the join, with the foreign atoms free to take any place on either face, so a fast crack may need more. The leads' atoms only relax after each such move, though that can rebuild a face. None comes from or goes to the bulk on parting, so the faces keep any vacancies of the join. Works of adhesion missed our lab check, on 12 similar pairs, nearly all with Cu. Clean cells at 0 K differed from the measurements, most of which were made hot, by 99% of their size on average (10 too high)."], "members": [{"member": "about 3 O atoms per nm²", "note": "It has 3.5 per nm². From the bottom up, the repeat's layers of atoms around the O are 4 Ni + 4 Si / 4 Ni + 3 Si / 4 Si + 3 Ni + 2 O / 4 Ni + 4 Si / 4 Ni + 4 Si, with 1.6, 1.7, 1.7 and 1.6 Å between their mean heights. The plane there that the fewest bonds between the leads' atoms cross has 74% as many as in the lower crystal, counting a bond as fading from 2.33 to 2.6 Å. On parting, 1 Si of the leads moved by over 1 Å (up to 3.6), and the work includes whatever that rebuilding gains.", "r²SCAN": 2.79, "PBEsol": 3.03, "RPBE": 2.09}, {"member": "about 7.5 O atoms per nm²", "note": "It has 7.0 per nm². From the bottom up, the repeat's layers of atoms around the O are 4 Ni + 4 Si / 4 Ni + 4 Si / 4 O / 4 Ni + 4 Si / 4 Ni + 4 Si, with 1.6, 1.2, 1.2 and 1.6 Å between their mean heights. One plane there is crossed by no bond of under 2.6 Å between the leads' atoms.", "r²SCAN": 1.99, "PBEsol": 2.08, "RPBE": 1.32}, {"member": "about 15 O atoms per nm²", "note": "It has 15.8 per nm². From the bottom up, the repeat's layers of atoms around the O are 4 Ni + 4 Si / 6 Ni + 4 Si (over 0.8 Å) / 9 O + 4 Si (over 2.3 Å) / 1 Si / 2 Si / 7 Ni + 3 Si (over 0.7 Å) / 5 Ni + 4 Si (over 0.8 Å), with 1.8, 2.7, 1.7, 0.7, 1.3 and 1.9 Å between their mean heights. One plane there is crossed by no bond of under 2.6 Å between the leads' atoms. On parting, 4 Si of the leads moved by over 1 Å (up to 3.6), and the work includes whatever that rebuilding gains.", "r²SCAN": 0.86, "PBEsol": 0.87, "RPBE": 0.55}, {"member": "about 28 O atoms per nm²", "note": "It has 28.1 per nm². From the bottom up, the repeat's layers of atoms around the O are 4 Ni + 4 Si / 5 Ni + 4 Si (over 1.0 Å) / 2 O / 1 O / 8 O + 5 Si (over 2.1 Å) / 5 O + 1 Si (over 1.1 Å) / 7 Ni + 5 Si (over 1.6 Å) / 7 Ni + 4 Si (over 1.7 Å), with 1.7, 1.7, 0.7, 1.6, 2.1, 2.3 and 2.2 Å between their mean heights. One plane there is crossed by no bond of under 2.6 Å between the leads' atoms. On parting, 11 Si + 5 Ni of the leads moved by over 1 Å (up to 2.7), and the work includes whatever that rebuilding gains.", "r²SCAN": 0.89, "PBEsol": 0.86, "RPBE": 0.7}], "agreement": {"margin": 0.05, "all methods": {"on_each_member's_sign": {"agree": 4, "disagree": 0}, "on_each_pair's_order": {"agree": 5, "disagree": 0, "too_close_to_tell": 1}}, "PBEsol against r²SCAN": {"on_each_member's_sign": {"agree": 4, "disagree": 0}, "on_each_pair's_order": {"agree": 5, "disagree": 0, "too_close_to_tell": 1}, "mean_difference": 0.0775, "mean_absolute_difference_as_percent_of_the_mean_size": 5.7, "mean_absolute_difference_in_changes_between_members_as_percent_of_their_mean_size": 12.9}, "RPBE against r²SCAN": {"on_each_member's_sign": {"agree": 4, "disagree": 0}, "on_each_pair's_order": {"agree": 5, "disagree": 0, "too_close_to_tell": 1}, "mean_difference": -0.468, "mean_absolute_difference_as_percent_of_the_mean_size": 28.6, "mean_absolute_difference_in_changes_between_members_as_percent_of_their_mean_size": 27.4}}}]}